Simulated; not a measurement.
{"material": "I4/mmm TiAl₃(112) on P6₃/mmc Be(0001)", "family": "joints between two conductors", "design": {"substrate": "Be", "film": "TiAl3", "fit": 1}, "method": "One abrupt interface between two stoichiometric slabs in vacuum, at 0 K, with the film strained to the substrate. Indices are on the axes of each space group's standard setting. Each crystal was relaxed beforehand in r²SCAN+rVV10 in VASP. The learned potential PET-MAD ranked its faces and endings, and with D3 chose the arrangement, and but for magnetic metals and some other magnets set the film's thinning and inner displacements and each slab's far face, which DFT holds as they are. r²SCAN+rVV10 in our DFT code (PAW, 480 eV, dipole correction) relaxed up to 6 Å on each side of the interface, and the same atoms of each slab alone, for up to three pairs of endings. The values are those of the pair with the highest work of separation less the cost of its two cuts, which is the potential's less what the bare slabs gain in DFT.", "check_against_measurements": {"summary": "The works were compared with published values for 30 pairs. The 6 pairs of solid elements, whose values rest on estimated surface energies, were 0.27 J/m² off (root mean square), but the 24 of a metal on a carbide, nitride or boride, mostly measured as liquid drops and then raised by 28% (the median by which the solid metals' calculated surface energies exceed their liquids' measured surface tensions), were 1.3 J/m² too high on average, and their differences hardly beat predicting none (1.15 against 1.26 J/m²). The work functions of 41 faces, nearly all of elements, were 0.31 eV off, and 0.11 eV too low on average. Works between other compounds, and the distance, are unchecked. About a fifth of the library was added after this comparison: most of its magnets, ordered alloys and semimetals, every crystal of over 24 atoms, and those with Pr, Nd or a noble gas.", "properties": {"work of separation": {"bar": "missed, with an error in a change of 1.18 J/m², against a bar of 0.45 and 1.44 for predicting no change", "least_change_taken_as_resolved": "1.45 J/m²"}, "contact potential": {"bar": "missed, with an error in a change of 0.41 eV, against a bar of 0.30 and 0.82 for predicting no change", "least_change_taken_as_resolved": "0.45 eV"}}}, "warnings": ["Nothing tests how far the two crystals would react in time, or whether this interface could be grown. Other faces, endings or oxygen contents can give very different values."], "substrate": {"formula": "Be", "space_group": "P6_3/mmc", "lattice_lengths_A": [2.261, 2.261, 3.574], "face": "(0001)", "cells_in_the_ending": 1, "outer_planes_before_relaxing": "Be, Be at 1.8 Å", "bare_work_function_eV": 5.41}, "film": {"formula": "TiAl3", "space_group": "I4/mmm", "lattice_lengths_A": [3.816, 3.816, 8.548], "face": "(112)", "cells_in_the_ending": 1, "outer_planes_before_relaxing": "TiAl₃, TiAl₃ at 2.3 Å", "on_the_relaxed_bare_face": "each element's outermost atom lies at a depth of 0.0 Å for Al and 0.2 Å for Ti", "note": "The lattice lengths are the unstrained crystal's, and the bare levels the strained film's.", "bare_work_function_eV": 4.27}, "fit": "4 cells of TiAl₃(112) on 24 of Be(0001), with [11-1] along [17-80], in 106.3 Å² and 240 atoms; the film is strained by +0.4% and −3.0% in the plane and +0.5% along its normal", "values": {"work_of_separation_J_per_m2": 2.79, "shortest_distance_across_A": 2.33, "contact_potential_eV": -1.14}, "standard_errors": {}, "definitions": {"work_of_separation_J_per_m2": "The energy to part the interface into two relaxed slabs, with the film still strained.", "shortest_distance_across_A": "The shortest distance between an atom of the substrate and one of the film.", "contact_potential_eV": "The film's work function less the substrate's, on the bare faces that join."}, "search": ["the learned potential PET-MAD, with D3's dispersion, relaxed 32 placings, and has a work of separation of 2.99 J/m² for this one", "Be ends, before relaxing and in one cell of its face, in Be, Be at 1.8 Å", "TiAl₃ ends, before relaxing and in one cell of its face, in TiAl₃, TiAl₃ at 2.3 Å"], "other_endings": [], "bonding": "shortest distance across 2.33 Å (Ti–Be, the film's atom first); contacts within 1.17 times their covalent radii and 0.7 Å of both atoms' shortest: Ti–Be 14.1 per nm² at 2.33–2.97 Å, Al–Be 15.1 per nm² at 2.36–2.54 Å", "structure": {"cell_A": [[-9.046, -3.917, 0.0], [0.0, -11.751, 0.0], [0.0, 0.0, 35.84]], "symbols": "Be Be Be Be Be Be Be Be Be Be Be Be Be Be Be Be Be Be Be Be Be Be Be Be Be Be Be Be Be Be Be Be Be Be Be Be Be Be Be Be Be Be Be Be Be Be Be Be Be Be Be Be Be Be Be Be Be Be Be Be Be Be Be Be Be Be Be Be Be Be Be Be Be Be Be Be Be Be Be Be Be Be Be Be Be Be Be Be Be Be Be Be Be Be Be Be Be Be Be Be Be Be Be Be Be Be Be Be Be Be Be Be Be Be Be Be Be Be Be Be Be Be Be Be Be Be Be Be Be Be Be Be Be Be Be Be Be Be Be Be Be Be Be Be Ti Al Al Al Ti Al Al Al Ti Al Al Al Ti Al Al Al Ti Al Al Al Ti Al Al Al Ti Al Al Al Ti Al Al Al Ti Al Al Al Ti Al Al Al Ti Al Al Al Ti Al Al Al Ti Al Al Al Ti Al Al Al Ti Al Al Al Ti Al Al Al Ti Al Al Al Ti Al Al Al Ti Al Al Al Ti Al Al Al Ti Al Al Al Ti Al Al Al Ti Al Al Al Ti Al Al Al", "substrate_atoms": 144, "positions_from_the_learned_potential_A": [[-7.92, -12.4, 6.62], [-6.78, -13.05, 8.45], [-7.91, -12.4, 10.24], [-6.79, -13.06, 12.02], [-7.92, -12.41, 13.85], [-6.73, -13.16, 15.55], [-5.65, -12.4, 6.62], [-4.52, -13.05, 8.45], [-5.65, -12.4, 10.24], [-4.53, -13.05, 11.99], [-5.68, -12.42, 13.77], [-4.54, -13.19, 15.44], [-6.79, -10.44, 6.62], [-5.65, -11.09, 8.45], [-6.78, -10.44, 10.24], [-5.66, -11.09, 12.0], [-6.78, -10.44, 13.8], [-5.69, -11.2, 15.52], [-7.92, -8.49, 6.62], [-6.78, -9.14, 8.45], [-7.91, -8.48, 10.24], [-6.78, -9.14, 12.02], [-7.9, -8.46, 13.83], [-6.81, -9.16, 15.64], [-4.52, -10.44, 6.62], [-3.39, -11.09, 8.45], [-4.52, -10.44, 10.24], [-3.39, -11.08, 12.02], [-4.54, -10.45, 13.78], [-3.52, -11.17, 15.62], [-5.65, -8.49, 6.62], [-4.52, -9.14, 8.45], [-5.65, -8.48, 10.24], [-4.52, -9.13, 12.03], [-5.66, -8.48, 13.83], [-4.59, -9.21, 15.62], [-6.79, -6.53, 6.62], [-5.65, -7.18, 8.45], [-6.78, -6.53, 10.24], [-5.65, -7.18, 12.03], [-6.77, -6.54, 13.81], [-5.58, -7.15, 15.67], [-7.92, -4.57, 6.62], [-6.78, -5.22, 8.45], [-7.91, -4.57, 10.24], [-6.79, -5.23, 12.01], [-7.91, -4.59, 13.79], [-6.73, -5.22, 15.58], [-2.26, -10.44, 6.62], [-1.13, -11.09, 8.45], [-2.26, -10.44, 10.24], [-1.13, -11.08, 12.03], [-2.28, -10.43, 13.84], [-1.24, -11.12, 15.66], [-3.39, -8.49, 6.62], [-2.26, -9.14, 8.45], [-3.39, -8.48, 10.24], [-2.26, -9.13, 12.04], [-3.4, -8.49, 13.86], [-2.27, -9.13, 15.69], [-4.52, -6.53, 6.62], [-3.39, -7.18, 8.45], [-4.52, -6.53, 10.24], [-3.38, -7.18, 12.02], [-4.5, -6.54, 13.8], [-3.31, -7.16, 15.62], [-5.65, -4.57, 6.62], [-4.52, -5.22, 8.45], [-5.65, -4.57, 10.24], [-4.52, -5.23, 12.0], [-5.64, -4.6, 13.79], [-4.39, -5.17, 15.53], [-6.79, -14.36, 6.62], [-5.65, -3.26, 8.45], [-6.78, -14.36, 10.24], [-5.67, -3.28, 11.99], [-6.79, -14.41, 13.79], [-5.52, -3.32, 15.5], [-1.13, -8.49, 6.62], [-9.05, -13.05, 8.45], [-1.13, -8.48, 10.24], [-0.0, -9.14, 12.04], [-1.12, -8.48, 13.84], [-9.01, -13.07, 15.73], [-2.26, -6.53, 6.62], [-1.13, -7.18, 8.45], [-2.26, -6.53, 10.24], [-1.12, -7.19, 12.03], [-2.24, -6.53, 13.81], [-1.09, -7.1, 15.67], [-3.39, -4.57, 6.62], [-2.26, -5.22, 8.45], [-3.39, -4.57, 10.24], [-2.24, -5.24, 12.0], [-3.37, -4.59, 13.68], [-2.25, -5.07, 15.49], [-4.52, -2.61, 6.62], [-3.39, -3.26, 8.45], [-4.52, -2.61, 10.24], [-3.39, -3.26, 11.96], [-4.53, -2.62, 13.67], [-3.39, -3.26, 15.25], [-0.0, -6.53, 6.62], [-7.91, -11.09, 8.45], [-9.04, -10.44, 10.24], [-7.91, -11.11, 12.04], [-9.03, -10.43, 13.85], [-7.89, -11.12, 15.72], [-1.13, -4.57, 6.62], [-9.05, -9.14, 8.45], [-1.13, -4.57, 10.24], [-9.03, -9.15, 12.02], [-1.12, -4.54, 13.77], [-0.02, -5.09, 15.57], [-2.26, -2.61, 6.62], [-1.13, -3.26, 8.45], [-2.26, -2.61, 10.24], [-1.12, -3.26, 12.0], [-2.25, -2.59, 13.69], [-1.22, -3.17, 15.54], [-3.39, -12.4, 6.62], [-2.26, -1.3, 8.45], [-3.39, -12.4, 10.24], [-2.26, -1.29, 12.0], [-3.41, -12.4, 13.78], [-2.4, -1.34, 15.54], [-0.0, -2.61, 6.62], [-7.91, -7.18, 8.45], [-9.04, -6.53, 10.24], [-7.91, -7.18, 12.02], [-9.04, -6.51, 13.8], [-7.95, -7.09, 15.66], [-1.13, -0.65, 6.62], [-9.05, -5.22, 8.45], [-1.13, -0.65, 10.24], [-0.01, -1.3, 12.01], [-1.14, -0.65, 13.81], [-0.02, -1.26, 15.6], [-0.0, -10.44, 6.62], [-7.91, -15.01, 8.45], [-9.04, -14.36, 10.24], [-7.93, -15.02, 12.03], [-0.01, -10.46, 13.89], [-7.82, -15.1, 15.69], [-1.99, -11.51, 29.1], [-1.0, -2.26, 29.22], [-3.76, -1.97, 29.16], [-4.84, -11.33, 29.16], [-8.61, -5.61, 26.88], [-0.67, -10.98, 26.84], [-3.51, -10.73, 26.87], [-2.39, -1.44, 26.88], [-3.9, -12.39, 24.58], [-2.77, -3.09, 24.58], [-1.07, -0.88, 24.58], [-2.2, -10.19, 24.58], [-1.48, -2.53, 22.29], [-2.61, -11.83, 22.29], [-0.91, -9.62, 22.29], [-8.83, -4.25, 22.29], [-1.29, -11.29, 19.98], [-0.16, -1.99, 20.05], [-2.99, -1.72, 19.98], [-4.13, -11.04, 20.03], [-3.42, -3.38, 17.57], [-4.4, -12.6, 17.7], [-2.77, -10.44, 17.8], [-1.55, -1.21, 17.75], [-6.51, -13.46, 29.1], [-5.52, -4.22, 29.22], [-8.28, -3.93, 29.16], [-0.32, -9.37, 29.16], [-4.08, -3.65, 26.88], [-5.19, -12.94, 26.84], [-8.04, -12.69, 26.87], [-6.91, -3.4, 26.88], [-8.42, -14.35, 24.58], [-7.29, -5.04, 24.58], [-5.59, -2.84, 24.58], [-6.72, -12.15, 24.58], [-6.0, -4.49, 22.29], [-7.13, -13.79, 22.29], [-5.43, -11.58, 22.29], [-4.3, -2.29, 22.29], [-5.81, -13.22, 19.94], [-4.67, -3.92, 19.99], [-7.5, -3.69, 20.03], [-8.65, -13.0, 20.05], [-7.9, -5.37, 17.81], [-8.96, -14.6, 17.78], [-7.38, -12.4, 17.8], [-6.23, -3.11, 17.75], [-8.77, -8.57, 29.1], [-7.78, -11.08, 29.22], [-1.5, -6.87, 29.16], [-2.58, -4.47, 29.16], [-6.35, -10.5, 26.88], [-7.45, -8.04, 26.84], [-1.25, -3.88, 26.87], [-0.12, -6.34, 26.88], [-1.64, -5.54, 24.58], [-0.5, -7.98, 24.58], [-7.85, -9.69, 24.58], [-8.98, -7.26, 24.58], [-8.26, -11.34, 22.29], [-0.35, -4.98, 22.29], [-7.69, -6.69, 22.29], [-6.56, -9.15, 22.29], [-8.09, -8.35, 19.99], [-6.95, -10.79, 20.06], [-0.75, -6.63, 20.03], [-1.88, -4.19, 19.98], [-1.17, -8.31, 17.86], [-2.26, -5.89, 17.68], [-0.5, -3.66, 17.75], [-8.48, -10.01, 17.8], [-4.25, -6.61, 29.1], [-3.26, -9.12, 29.22], [-6.02, -8.83, 29.16], [-7.1, -6.43, 29.16], [-1.82, -8.54, 26.88], [-2.93, -6.08, 26.84], [-5.77, -5.84, 26.87], [-4.65, -8.3, 26.88], [-6.16, -7.49, 24.58], [-5.03, -9.94, 24.58], [-3.33, -7.73, 24.58], [-4.46, -5.3, 24.58], [-3.74, -9.38, 22.29], [-4.87, -6.93, 22.29], [-3.17, -4.73, 22.29], [-2.04, -7.19, 22.29], [-3.56, -6.39, 19.97], [-2.44, -8.84, 20.08], [-5.27, -8.59, 20.02], [-6.39, -6.14, 20.02], [-5.68, -10.25, 17.77], [-6.78, -7.82, 17.75], [-5.12, -5.57, 17.76], [-3.94, -8.1, 17.78]], "relaxed_positions_A": [[-7.92, -12.4, 6.62], [-6.78, -13.05, 8.45], [-7.91, -12.4, 10.24], [-6.79, -13.06, 12.03], [-7.92, -12.4, 13.88], [-6.72, -13.12, 15.6], [-5.65, -12.4, 6.62], [-4.52, -13.05, 8.45], [-5.65, -12.4, 10.24], [-4.53, -13.04, 12.01], [-5.67, -12.4, 13.78], [-4.53, -13.16, 15.48], [-6.79, -10.44, 6.62], [-5.65, -11.09, 8.45], [-6.78, -10.44, 10.24], [-5.66, -11.09, 12.01], [-6.79, -10.43, 13.81], [-5.67, -11.16, 15.52], [-7.92, -8.49, 6.62], [-6.78, -9.14, 8.45], [-7.91, -8.48, 10.24], [-6.78, -9.14, 12.04], [-7.91, -8.46, 13.86], [-6.83, -9.17, 15.7], [-4.52, -10.44, 6.62], [-3.39, -11.09, 8.45], [-4.52, -10.44, 10.24], [-3.39, -11.08, 12.04], [-4.55, -10.43, 13.8], [-3.52, -11.16, 15.68], [-5.65, -8.49, 6.62], [-4.52, -9.14, 8.45], [-5.65, -8.48, 10.24], [-4.52, -9.13, 12.04], [-5.66, -8.48, 13.86], [-4.58, -9.2, 15.66], [-6.79, -6.53, 6.62], [-5.65, -7.18, 8.45], [-6.78, -6.53, 10.24], [-5.65, -7.18, 12.06], [-6.78, -6.52, 13.84], [-5.61, -7.14, 15.76], [-7.92, -4.57, 6.62], [-6.78, -5.22, 8.45], [-7.91, -4.57, 10.24], [-6.79, -5.22, 12.03], [-7.91, -4.57, 13.81], [-6.73, -5.21, 15.6], [-2.26, -10.44, 6.62], [-1.13, -11.09, 8.45], [-2.26, -10.44, 10.24], [-1.13, -11.08, 12.05], [-2.27, -10.42, 13.87], [-1.23, -11.1, 15.72], [-3.39, -8.49, 6.62], [-2.26, -9.14, 8.45], [-3.39, -8.48, 10.24], [-2.25, -9.13, 12.06], [-3.4, -8.48, 13.88], [-2.26, -9.12, 15.73], [-4.52, -6.53, 6.62], [-3.39, -7.18, 8.45], [-4.52, -6.53, 10.24], [-3.38, -7.18, 12.04], [-4.51, -6.53, 13.85], [-3.31, -7.16, 15.68], [-5.65, -4.57, 6.62], [-4.52, -5.22, 8.45], [-5.65, -4.57, 10.24], [-4.52, -5.23, 12.02], [-5.63, -4.58, 13.82], [-4.39, -5.15, 15.61], [-6.79, -14.36, 6.62], [-5.65, -3.26, 8.45], [-6.78, -14.36, 10.24], [-5.67, -3.27, 12.02], [-6.78, -14.39, 13.83], [-5.52, -3.28, 15.57], [-1.13, -8.49, 6.62], [-9.05, -13.05, 8.45], [-1.13, -8.48, 10.24], [-0.01, -9.14, 12.06], [-1.12, -8.48, 13.85], [-9.0, -13.07, 15.78], [-2.26, -6.53, 6.62], [-1.13, -7.18, 8.45], [-2.26, -6.53, 10.24], [-1.12, -7.19, 12.04], [-2.24, -6.52, 13.84], [-1.1, -7.12, 15.69], [-3.39, -4.57, 6.62], [-2.26, -5.22, 8.45], [-3.39, -4.57, 10.24], [-2.25, -5.23, 12.02], [-3.37, -4.57, 13.72], [-2.26, -5.08, 15.57], [-4.52, -2.61, 6.62], [-3.39, -3.26, 8.45], [-4.52, -2.61, 10.24], [-3.38, -3.26, 11.98], [-4.52, -2.61, 13.7], [-3.38, -3.25, 15.31], [-0.0, -6.53, 6.62], [-7.91, -11.09, 8.45], [-9.04, -10.44, 10.24], [-7.92, -11.1, 12.06], [-9.03, -10.42, 13.87], [-7.88, -11.13, 15.77], [-1.13, -4.57, 6.62], [-9.05, -9.14, 8.45], [-1.13, -4.57, 10.24], [-9.03, -9.14, 12.04], [-1.12, -4.53, 13.82], [-0.02, -5.11, 15.63], [-2.26, -2.61, 6.62], [-1.13, -3.26, 8.45], [-2.26, -2.61, 10.24], [-1.12, -3.26, 12.02], [-2.25, -2.58, 13.73], [-1.22, -3.16, 15.63], [-3.39, -12.4, 6.62], [-2.26, -1.3, 8.45], [-3.39, -12.4, 10.24], [-2.26, -1.29, 12.02], [-3.41, -12.39, 13.82], [-2.4, -1.33, 15.62], [-0.0, -2.61, 6.62], [-7.91, -7.18, 8.45], [-9.04, -6.53, 10.24], [-7.91, -7.18, 12.04], [-9.03, -6.51, 13.84], [-7.95, -7.1, 15.71], [-1.13, -0.65, 6.62], [-9.05, -5.22, 8.45], [-1.13, -0.65, 10.24], [-0.0, -1.3, 12.03], [-1.14, -0.64, 13.84], [-0.01, -1.24, 15.63], [-0.0, -10.44, 6.62], [-7.91, -15.01, 8.45], [-9.04, -14.36, 10.24], [-7.93, -15.01, 12.05], [-0.01, -10.45, 13.92], [-7.8, -15.09, 15.77], [-1.98, -11.53, 29.23], [-0.99, -2.28, 29.34], [-3.75, -2.0, 29.28], [-4.83, -11.35, 29.28], [-8.6, -5.63, 27.0], [-0.66, -11.0, 26.96], [-3.5, -10.75, 26.99], [-2.38, -1.47, 27.0], [-3.89, -12.41, 24.7], [-2.76, -3.11, 24.7], [-1.06, -0.9, 24.7], [-2.19, -10.22, 24.71], [-1.47, -2.55, 22.41], [-2.6, -11.85, 22.41], [-0.9, -9.65, 22.41], [-8.82, -4.27, 22.41], [-1.29, -11.31, 20.1], [-0.14, -2.0, 20.14], [-2.99, -1.75, 20.1], [-4.12, -11.07, 20.13], [-3.39, -3.4, 17.64], [-4.39, -12.64, 17.79], [-2.75, -10.46, 17.88], [-1.54, -1.23, 17.86], [-6.5, -13.49, 29.23], [-5.51, -4.24, 29.34], [-8.27, -3.95, 29.28], [-0.31, -9.39, 29.28], [-4.08, -3.67, 27.0], [-5.18, -12.96, 26.96], [-8.03, -12.71, 26.99], [-6.9, -3.42, 27.0], [-8.41, -14.37, 24.7], [-7.28, -5.07, 24.7], [-5.58, -2.86, 24.7], [-6.71, -12.17, 24.71], [-5.99, -4.51, 22.41], [-7.12, -13.81, 22.41], [-5.43, -11.61, 22.41], [-4.29, -2.31, 22.41], [-5.82, -13.26, 20.05], [-4.65, -3.94, 20.1], [-7.5, -3.72, 20.14], [-8.65, -13.03, 20.16], [-7.87, -5.4, 17.86], [-8.96, -14.63, 17.89], [-7.38, -12.43, 17.89], [-6.21, -3.15, 17.85], [-8.77, -8.59, 29.23], [-7.77, -11.1, 29.34], [-1.49, -6.89, 29.28], [-2.57, -4.49, 29.28], [-6.34, -10.52, 27.0], [-7.44, -8.06, 26.96], [-1.24, -3.9, 26.99], [-0.12, -6.36, 27.0], [-1.63, -5.56, 24.7], [-0.5, -8.0, 24.7], [-7.84, -9.72, 24.7], [-8.98, -7.28, 24.71], [-8.25, -11.36, 22.41], [-0.34, -5.0, 22.41], [-7.69, -6.71, 22.41], [-6.56, -9.17, 22.41], [-8.09, -8.38, 20.09], [-6.93, -10.81, 20.14], [-0.74, -6.65, 20.14], [-1.86, -4.21, 20.1], [-1.16, -8.31, 17.91], [-2.25, -5.88, 17.79], [-0.48, -3.67, 17.86], [-8.46, -10.03, 17.88], [-4.24, -6.63, 29.23], [-3.25, -9.14, 29.34], [-6.01, -8.85, 29.28], [-7.09, -6.45, 29.28], [-1.81, -8.56, 27.0], [-2.92, -6.1, 26.96], [-5.77, -5.86, 26.99], [-4.64, -8.32, 27.0], [-6.15, -7.52, 24.7], [-5.02, -9.96, 24.7], [-3.32, -7.76, 24.7], [-4.45, -5.32, 24.71], [-3.73, -9.41, 22.41], [-4.86, -6.96, 22.41], [-3.16, -4.75, 22.41], [-2.03, -7.21, 22.41], [-3.55, -6.43, 20.08], [-2.41, -8.86, 20.17], [-5.26, -8.62, 20.13], [-6.38, -6.18, 20.13], [-5.67, -10.29, 17.81], [-6.74, -7.84, 17.85], [-5.1, -5.59, 17.88], [-3.93, -8.12, 17.87]], "largest_force_eV_per_A": 0.038}, "run_times": ["structure search with the learned potential PET-MAD and D3 (240 atoms): 278 s on 16 vCPUs (AMD EPYC).", "r²SCAN+rVV10 relaxation of a slab in our DFT code, 3 runs (96 to 240 atoms): 114 to 533 s each on 16 vCPUs (AMD EPYC, Intel Xeon).", "r²SCAN+rVV10 single point of a slab in our DFT code, 3 runs (96 to 240 atoms): 58 to 345 s each on 16 vCPUs (Intel Xeon)."]}